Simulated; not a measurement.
{"film": "amorphous In–Zn oxide (In:Zn = 2:1)", "defect": "one H in an oxygen vacancy", "method": "Plane-wave PAW DFT in VASP 6.6.1, with the potentials In_d, Ga_d_GW, Zn, O and H, at 450 eV, in a periodic amorphous cell of about 72 metal atoms, made self-consistent at the one k-point (¼, ¼, ¼). Each run begins with a rough one in PBEsol, which in a charged cell gives a BRMIX warning, as it starts from neutral atoms. Every run is a single point at a structure that r²SCAN relaxed in our DFT code, in a cell that a learned potential had quenched. A defect's structure is a minimum from a search about one site. It needn't be the lowest there, nor its charge the stable one. The cell has one defect for about 100 O, and a uniform background cancels any charge. Its O are matched to the perfect film's by the least movement, which also names any vacant site, and a distance from the defect is from the nearest of that site and its H. r²SCAN and LAK are meta-GGAs, and HSE06 is a screened hybrid. A shift is a core electron's binding energy, as XPS sees it, less its element's mean in the perfect cell. An initial-state shift has no hole, and is that of the depth of r²SCAN's 1s level, for the metals too. A shift with the hole comes from the cost in total energy of taking an electron from one atom's O 1s, In 3d, Ga 2p or Zn 2p shell and out of the cell, while the valence electrons relax, without spin, and the atoms and the other core electrons are held. That cost less the 1s level's depth is set against its mean over eight O, or two atoms of that metal, drawn at random from the perfect cell, and the difference is added to the initial-state shift. A defect's cell is aligned with the perfect one on the levels of the half of the atoms that lie furthest from the defect. The atoms described are any hydroxyl's O, the nearest metal to any H on metal and, where electrons are trapped, the nearby metal or pair of metals whose spheres gain most s electrons in r²SCAN. Beside an H, those must also match the metals that hold the electrons in our DFT code. If that leaves no O or no metal, the most changed one is added, which is that within 4 Å whose 1s level the defect moves most, up or down. In, Ga and Zn count as bonded to O within 2.65, 2.35 and 2.5 Å, and to H within 2.45, 2.2 and 2.25, and H to O within 1.3.", "film's_making": "The film is modelled by 8 cubic, periodic and stoichiometric cells of 168 atoms, with no surface and no hydrogen of their own. A learned potential cooled each from a melt, at 30 K/ps from 1,900 to 700 K, at no pressure. Most compositions were cooled more slowly, but those like this one then tend to crystallise. r²SCAN relaxed the cells to zero pressure, though a cube keeps a shear stress of about 1 GPa, and aged them: it put a vacancy (neutral, and +2) or a proton at each O, or a hydride beside each metal atom, relaxed, undid that and relaxed again, and kept any form that was over 0.04 eV lower with no O–O or metal–metal bond. A wider search can still find lower ones. A sputtered or ALD film isn't made so, and its structure may differ.", "known_errors": "An initial-state shift can have the wrong sign beside a defect: in our first 450 or so defects, r²SCAN's hole added 0.4 to 1.0 eV at a hydroxyl, and took 0.3 to 1.0 eV from a metal with trapped electrons, 0.2 ± 0.1 from a hydride's metal and 0.1 ± 0.2 from an O beside a vacancy. Beside a charged defect that was alone, with no free carriers, the shifts would be roughly 0.2 eV higher for each positive charge and lower for each negative one, which can be 100% of them, and that isn't added. The few drawn atoms leave the zero of the shifts with a hole unsure by about 0.04 eV, or 8% of a shift of 0.5 eV. In five defects' cells, a cutoff of 600 eV or four k-points moved r²SCAN's shifts by at most 0.01 eV, or 2% of their mean size. Between gases, such shifts were within about 5% of those of PySCF with all electrons, though each metal had only two or three gases. No larger cell was tried, and no second code has repeated a film.", "lab_check": "Against hydroxyls' measured O 1s shifts in eight crystalline hydroxides and oxyhydroxides, r²SCAN's were 14% (0.16 eV) off on average, mostly too small, which passes our bar of 25%. LAK's and HSE06's were 12% off. In amorphous InGaZnO₄, ZnGa₂O₄ and ZnAl₂O₄, seven separations of O 1s from a metal's line, less the same in that metal's own oxide, were 92% (0.23 eV) off in r²SCAN, which misses that bar, though the sources themselves scatter by 0.1 to 0.3 eV. The shifts of metal–metal bonds in GaSe and InSe had the right sign and were 33% too small, but are too few for a test. No shift at a vacancy or a hydride was checked.", "series": "XPS shifts: single H atoms in oxygen vacancies in amorphous In–Zn oxide (In:Zn = 2:1)", "cell": {"name": "cell 2, site 156", "atoms_with_no_defect": "In48 Zn24 O96", "side_Å": 13.0, "film's_density_g/cm³": 6.48}, "charge": "+1", "hydrogen_is": "H on metal", "metals_about_the_vacant_site_in_the_perfect_film": "In3Zn", "atoms_within_4_Å_of_the_defect_or_described_below,_by_their_numbers_in_this_cell,_xyz_in_Å": "the vacant site: 0.58 0.25 0.55; H 167: 0.00 0.00 0.00; Zn 48: -1.23 1.25 -0.05; O 145: 1.78 0.64 1.87; In 43: 0.97 -1.01 -1.19; In 9: -0.08 0.03 2.69; In 31: 1.94 2.04 0.31; O 115: 0.11 2.52 -0.57; O 143: -1.40 -1.48 -1.61; O 123: -0.46 -1.87 1.86; O 134: -1.38 1.61 1.91; O 151: 1.95 0.86 -1.94; O 107: 3.07 -1.39 -0.77; O 150: 0.83 -3.09 -0.81; Zn 50: 0.50 2.12 -2.51; O 104: -2.86 1.35 -1.02; Zn 69: 0.88 -3.03 1.20; O 158: 1.30 3.54 1.78; O 111: 4.00 1.55 0.18; In 33: -3.40 -0.77 -1.19; O 72: 0.88 -1.31 -3.38; O 162: -1.02 1.28 -3.37; Zn 66: 2.50 0.76 3.74; O 149: -3.68 -0.68 0.99; O 126: 2.52 -2.71 2.15; Zn 51: -3.06 0.53 2.44; O 74: 0.76 0.51 4.51; In 30: -0.81 3.72 1.96", "atoms": [{"line": "O 1s of atom 126", "is": "the most changed O within 4 Å", "neighbours_(and_how_many_O_each_metal_has)": "Zn at 1.92 Å (4 O), In at 2.04 Å (5 O), In at 2.09 Å (5 O)", "from_the_defect_Å": 3.88, "in_the_perfect_film": "Zn at 1.99 Å (4 O), In at 2.10 Å (5 O), Zn at 2.12 Å (4 O), In at 2.23 Å (6 O)", "moved_from_there_Å": 0.74, "initial-state_shift_in_r²SCAN_eV": -0.38, "of_which_the_change_from_the_perfect_film_eV": -0.68, "shift_with_the_hole_eV": {"r²SCAN": -0.27, "LAK": -0.27, "HSE06": -0.29}}, {"line": "Zn 2p of atom 48", "is": "the nearest metal to an H on metal", "neighbours": "O at 1.90, 1.92 and 2.00 Å; H at 1.76 Å; nearest metal Zn at 3.13 Å", "from_the_defect_Å": 1.76, "in_the_perfect_film": "O at 1.91, 1.92, 2.05 and 2.09 Å; nearest metal In at 3.01 Å", "moved_from_there_Å": 0.16, "initial-state_shift_in_r²SCAN_eV": 0.47, "of_which_the_change_from_the_perfect_film_eV": 0.39, "shift_with_the_hole_eV": {"r²SCAN": 0.18, "LAK": 0.17, "HSE06": 0.2}}], "other_atoms_within_4_Å": {"columns": "the atom (and its neighbours), its distance from the defect in Å, its initial-state shift in r²SCAN, and the change in that from the perfect film, in eV", "rows": ["O 145 (In2Zn, was In3Zn) 1.82 -0.75 -0.60", "In 43 (5 O and 1 H, was 6 O) 1.84 0.36 0.30", "In 9 (5 O) 2.24 -0.39 -0.29", "In 31 (6 O) 2.26 -0.10 -0.07", "O 115 (InZn3) 2.58 -0.14 0.32", "O 143 (In4) 2.60 -0.08 -0.23", "O 123 (In2Zn) 2.68 -0.40 -0.05", "O 134 (In2Zn2) 2.75 0.45 0.13", "O 151 (In4Zn, was In3Zn) 2.88 0.23 0.10", "O 107 (In3Zn) 3.26 0.17 -0.10", "O 150 (In3Zn) 3.30 0.03 -0.17", "Zn 50 (4 O, was 5 O) 3.32 0.03 0.24", "O 104 (InZn3) 3.33 0.18 -0.06", "Zn 69 (4 O) 3.35 -0.44 -0.29", "O 158 (In3Zn) 3.59 0.22 0.14", "O 111 (In4) 3.67 0.06 0.27", "In 33 (6 O) 3.68 -0.20 -0.17", "O 72 (In3Zn) 3.73 0.53 0.19", "O 162 (In2Zn2) 3.74 0.03 0.08", "Zn 66 (4 O) 3.75 -0.23 -0.10", "O 149 (In2Zn2) 3.87 0.03 -0.05", "Zn 51 (4 O) 3.95 0.22 -0.12", "O 74 (InZn2) 3.97 -0.87 -0.31", "In 30 (5 O) 4.00 0.33 0.05"]}, "initial-state_shifts_in_r²SCAN_of_the_cell's_95_O": {"mean_change_from_the_perfect_film_of_the_16_within_4_Å_eV": -0.06, "greatest_eV": {"here": 0.72, "at_the_same_sites_in_the_perfect_film": 0.72}, "number_over_+0.8_eV": {"here": 0, "at_the_same_sites_in_the_perfect_film": 0}}, "rough_addition_to_the_shifts_beside_the_defect_if_it_were_alone,_with_no_background_or_free_carriers,_as_a_point_charge_in_the_film's_calculated_static_permittivity_eV": 0.18, "mean_seconds_for_one_hole_on_16_vCPUs,_with_the_last_two_starting_from_r²SCAN's_orbitals": {"the start in PBEsol": 252, "r²SCAN": 660, "LAK": 594, "HSE06": 2615}, "run_times": ["r²SCAN ground state, with core levels and field gradients, in VASP, 2 runs (168 atoms): 731 to 1,031 s each on 16 vCPUs (AMD EPYC).", "single points with a core hole in r²SCAN, then LAK, then HSE06, in VASP, 2 runs (168 atoms): 3,948 to 4,296 s each on 16 vCPUs (AMD EPYC, Intel Xeon).", "LAK ground state, with core levels and field gradients, in VASP (168 atoms): 790 s on 16 vCPUs (AMD EPYC).", "HSE06 ground state, with core levels and field gradients, in VASP (168 atoms): 4,052 s on 16 vCPUs (AMD EPYC)."]}